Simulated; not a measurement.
{"material": "Pmmn Ag₃Sn(001) on Pm-3m TiRe(100)", "family": "joints between two conductors", "design": {"substrate": "TiRe", "film": "Ag3Sn", "fit": 1}, "method": "One abrupt interface between two stoichiometric slabs in vacuum, at 0 K, with the film strained to the substrate. Indices are on the axes of each space group's standard setting. Each crystal was relaxed beforehand in r²SCAN+rVV10 in VASP. The learned potential PET-MAD ranked its faces and endings, and with D3 chose the arrangement, and but for magnetic metals and some other magnets set the film's thinning and inner displacements and each slab's far face, which DFT holds as they are. r²SCAN+rVV10 in our DFT code (PAW, 480 eV, dipole correction) relaxed up to 6 Å on each side of the interface, and the same atoms of each slab alone, for up to three pairs of endings. The values are those of the pair with the highest work of separation less the cost of its two cuts, which is the potential's less what the bare slabs gain in DFT.", "check_against_measurements": {"summary": "The works were compared with published values for 30 pairs. The 6 pairs of solid elements, whose values rest on estimated surface energies, were 0.27 J/m² off (root mean square), but the 24 of a metal on a carbide, nitride or boride, mostly measured as liquid drops and then raised by 28% (the median by which the solid metals' calculated surface energies exceed their liquids' measured surface tensions), were 1.3 J/m² too high on average, and their differences hardly beat predicting none (1.15 against 1.26 J/m²). The work functions of 41 faces, nearly all of elements, were 0.31 eV off, and 0.11 eV too low on average. Works between other compounds, and the distance, are unchecked. About a fifth of the library was added after this comparison: most of its magnets, ordered alloys and semimetals, every crystal of over 24 atoms, and those with Pr, Nd or a noble gas.", "properties": {"work of separation": {"bar": "missed, with an error in a change of 1.18 J/m², against a bar of 0.45 and 1.44 for predicting no change", "least_change_taken_as_resolved": "1.45 J/m²"}, "contact potential": {"bar": "missed, with an error in a change of 0.41 eV, against a bar of 0.30 and 0.82 for predicting no change", "least_change_taken_as_resolved": "0.45 eV"}}}, "warnings": ["Nothing tests how far the two crystals would react in time, or whether this interface could be grown. Other faces, endings or oxygen contents can give very different values."], "substrate": {"formula": "TiRe", "space_group": "Pm-3m", "lattice_lengths_A": [3.097, 3.097, 3.097], "face": "(100)", "cells_in_the_ending": 1, "outer_planes_before_relaxing": "Re, Ti at 1.5 Å", "on_the_relaxed_bare_face": "each element's outermost atom lies at a depth of 0.0 Å for Re and 1.4 Å for Ti", "bare_work_function_eV": 4.68}, "film": {"formula": "Ag3Sn", "space_group": "Pmmn", "lattice_lengths_A": [4.764, 6.022, 5.165], "face": "(001)", "cells_in_the_ending": 1, "outer_planes_before_relaxing": "AgSn, Ag₂ at 0.9 Å, Ag₂ at 2.6 Å", "on_the_relaxed_bare_face": "each element's outermost atom lies at a depth of 0.0 Å for Sn and 0.3 Å for Ag", "note": "The lattice lengths are the unstrained crystal's, and the bare levels the strained film's.", "bare_work_function_eV": 4.39}, "fit": "2 cells of Ag₃Sn(001) on 6 of TiRe(100), with [010] along [010], in 57.5 Å² and 96 atoms; the film is strained by +2.9% and −2.5% in the plane and −0.2% along its normal", "values": {"work_of_separation_J_per_m2": 3.59, "shortest_distance_across_A": 2.79, "contact_potential_eV": -0.29}, "standard_errors": {}, "definitions": {"work_of_separation_J_per_m2": "The energy to part the interface into two relaxed slabs, with the film still strained.", "shortest_distance_across_A": "The shortest distance between an atom of the substrate and one of the film.", "contact_potential_eV": "The film's work function less the substrate's, on the bare faces that join."}, "search": ["the learned potential PET-MAD, with D3's dispersion, relaxed 32 placings of 2 pairs of endings, and has a work of separation of 3.59 J/m² for this one", "TiRe ends, before relaxing and in one cell of its face, in Re, Ti at 1.5 Å", "Ag₃Sn ends, before relaxing and in one cell of its face, in AgSn, Ag₂ at 0.9 Å, Ag₂ at 2.6 Å"], "other_endings": ["in the same DFT with TiRe ending in Ti, Re at 1.5 Å, which ranks 1.36 J/m² behind: contact potential +0.91 eV and work of separation 2.52 J/m², with a bare work function of 3.48 eV for TiRe and Ag–Ti nearest across (its joined cell's furthest atom, of Ag, moved 0.33 Å)"], "bonding": "shortest distance across 2.79 Å (Sn–Re, the film's atom first); contacts within 1.17 times their covalent radii and 0.7 Å of both atoms' shortest: Sn–Re 13.9 per nm² at 2.79–3.01 Å, Ag–Re 24.3 per nm² at 2.79–3.09 Å, Sn–Ti 3.5 per nm² at 2.95 Å", "structure": {"cell_A": [[6.194, 0.0, 0.0], [0.0, 9.291, 0.0], [0.0, 0.0, 40.32]], "symbols": "Ti Re Ti Re Ti Re Ti Re Ti Re Ti Re Ti Re Ti Re Ti Re Ti Re Ti Re Ti Re Ti Re Ti Re Ti Re Ti Re Ti Re Ti Re Ti Re Ti Re Ti Re Ti Re Ti Re Ti Re Sn Ag Ag Ag Ag Ag Ag Sn Sn Ag Ag Ag Ag Ag Ag Sn Sn Ag Ag Ag Ag Ag Ag Sn Sn Ag Ag Ag Ag Ag Ag Sn Sn Ag Ag Ag Ag Ag Ag Sn Sn Ag Ag Ag Ag Ag Ag Sn", "substrate_atoms": 48, "positions_from_the_learned_potential_A": [[0.0, 0.0, 6.97], [1.55, 1.55, 8.33], [0.0, 0.0, 9.97], [1.55, 1.55, 11.5], [0.0, 0.0, 13.02], [1.51, 1.6, 14.58], [0.0, 0.0, 16.05], [1.8, 1.24, 17.69], [0.0, 3.1, 6.97], [1.55, 4.65, 8.33], [0.0, 3.1, 9.97], [1.55, 4.65, 11.5], [0.0, 3.12, 13.08], [1.52, 4.64, 14.7], [0.0, 3.09, 16.31], [1.87, 4.64, 17.84], [0.0, 6.19, 6.97], [1.55, 7.74, 8.33], [0.0, 6.2, 9.97], [1.55, 7.74, 11.5], [0.0, 6.17, 13.08], [1.51, 7.69, 14.58], [0.0, 6.21, 16.31], [1.82, 8.07, 17.69], [3.1, 0.0, 6.97], [4.65, 1.55, 8.33], [3.1, 0.0, 9.97], [4.65, 1.55, 11.5], [3.1, 9.29, 12.96], [4.69, 1.6, 14.58], [3.1, 9.29, 15.77], [4.38, 1.22, 17.69], [3.1, 3.1, 6.97], [4.65, 4.65, 8.33], [3.1, 3.1, 9.97], [4.65, 4.65, 11.5], [3.1, 3.12, 13.05], [4.67, 4.64, 14.7], [3.1, 3.08, 16.1], [4.34, 4.65, 17.84], [3.1, 6.19, 6.97], [4.65, 7.74, 8.33], [3.1, 6.2, 9.97], [4.65, 7.74, 11.5], [3.1, 6.17, 13.05], [4.69, 7.69, 14.58], [3.1, 6.21, 16.1], [4.39, 8.05, 17.69], [3.08, 4.65, 33.35], [6.18, 4.64, 33.09], [4.59, 2.32, 32.49], [1.58, 2.32, 32.48], [4.59, 4.64, 30.72], [1.57, 4.64, 30.72], [3.08, 2.32, 29.94], [6.18, 2.32, 29.9], [3.08, 4.64, 28.14], [6.18, 4.64, 28.13], [4.63, 2.32, 27.3], [1.54, 2.32, 27.3], [4.63, 4.64, 25.6], [1.53, 4.64, 25.6], [3.08, 2.32, 24.77], [6.18, 2.32, 24.76], [3.09, 4.64, 23.03], [6.18, 4.64, 23.1], [4.69, 2.25, 22.14], [1.49, 2.25, 22.14], [4.71, 4.64, 20.69], [1.47, 4.64, 20.69], [3.09, 2.58, 19.76], [6.18, 2.66, 19.28], [3.08, 0.0, 33.35], [6.18, 9.29, 33.09], [4.59, 6.97, 32.49], [1.58, 6.97, 32.48], [4.59, 9.29, 30.72], [1.57, 9.29, 30.72], [3.08, 6.96, 29.94], [6.18, 6.96, 29.9], [3.08, 9.28, 28.14], [6.18, 9.28, 28.13], [4.63, 6.96, 27.3], [1.54, 6.96, 27.3], [4.63, 9.28, 25.6], [1.53, 9.29, 25.6], [3.08, 6.96, 24.77], [6.18, 6.96, 24.76], [3.08, 9.29, 22.94], [6.18, 9.29, 22.94], [4.68, 7.03, 22.15], [1.48, 7.04, 22.13], [4.6, 9.28, 20.33], [1.49, 0.01, 20.32], [3.09, 6.71, 19.77], [0.01, 6.63, 19.29]], "relaxed_positions_A": [[0.0, 0.0, 6.97], [1.55, 1.55, 8.33], [0.0, 0.0, 9.97], [1.55, 1.55, 11.5], [0.0, -0.0, 13.03], [1.53, 1.58, 14.59], [-0.0, -0.0, 16.05], [1.8, 1.22, 17.69], [0.0, 3.1, 6.97], [1.55, 4.65, 8.33], [0.0, 3.1, 9.97], [1.55, 4.65, 11.5], [0.0, 3.12, 13.08], [1.53, 4.64, 14.68], [0.0, 3.09, 16.29], [1.81, 4.65, 17.79], [0.0, 6.19, 6.97], [1.55, 7.74, 8.33], [0.0, 6.2, 9.97], [1.55, 7.74, 11.5], [0.0, 6.17, 13.08], [1.53, 7.71, 14.59], [0.0, 6.2, 16.29], [1.8, 8.07, 17.69], [3.1, 0.0, 6.97], [4.65, 1.55, 8.33], [3.1, 0.0, 9.97], [4.65, 1.55, 11.5], [3.1, 9.29, 12.98], [4.67, 1.58, 14.59], [3.1, 9.29, 15.82], [4.39, 1.22, 17.69], [3.1, 3.1, 6.97], [4.65, 4.65, 8.33], [3.1, 3.1, 9.97], [4.65, 4.65, 11.5], [3.1, 3.11, 13.06], [4.66, 4.64, 14.68], [3.1, 3.09, 16.11], [4.39, 4.65, 17.79], [3.1, 6.19, 6.97], [4.65, 7.74, 8.33], [3.1, 6.2, 9.97], [4.65, 7.74, 11.5], [3.1, 6.18, 13.06], [4.67, 7.71, 14.59], [3.1, 6.2, 16.11], [4.39, 8.07, 17.69], [3.08, 4.65, 33.36], [6.18, 4.65, 33.1], [4.59, 2.32, 32.5], [1.58, 2.33, 32.49], [4.59, 4.64, 30.74], [1.57, 4.64, 30.73], [3.08, 2.32, 29.95], [6.18, 2.32, 29.91], [3.08, 4.64, 28.16], [6.18, 4.64, 28.14], [4.63, 2.32, 27.31], [1.54, 2.32, 27.31], [4.63, 4.64, 25.61], [1.54, 4.65, 25.61], [3.08, 2.32, 24.78], [6.18, 2.32, 24.77], [3.09, 4.64, 23.0], [6.19, 4.64, 23.11], [4.69, 2.26, 22.14], [1.49, 2.26, 22.14], [4.72, 4.64, 20.67], [1.46, 4.64, 20.67], [3.09, 2.61, 19.73], [6.19, 2.7, 19.21], [3.08, 0.01, 33.36], [6.18, 9.29, 33.1], [4.59, 6.97, 32.5], [1.58, 6.97, 32.49], [4.59, 9.29, 30.74], [1.57, 9.29, 30.73], [3.08, 6.96, 29.95], [6.18, 6.97, 29.91], [3.08, 9.29, 28.16], [6.18, 9.29, 28.14], [4.63, 6.97, 27.31], [1.54, 6.96, 27.31], [4.63, 9.29, 25.61], [1.54, 9.29, 25.61], [3.08, 6.97, 24.78], [6.18, 6.97, 24.77], [3.08, 9.29, 22.91], [6.18, 9.29, 22.94], [4.68, 7.03, 22.15], [1.49, 7.03, 22.14], [4.59, 9.29, 20.31], [1.52, 0.0, 20.3], [3.09, 6.68, 19.73], [-0.0, 6.59, 19.22]], "largest_force_eV_per_A": 0.06}, "run_times": ["structure search with the learned potential PET-MAD and D3 (96 atoms): 148 s on 16 vCPUs (AMD EPYC).", "r²SCAN+rVV10 relaxation of a slab in our DFT code, 5 runs (48 to 96 atoms): 86 to 597 s each on 16 vCPUs (Intel Xeon).", "r²SCAN+rVV10 single point of a slab in our DFT code, 5 runs (48 to 96 atoms): 75 to 306 s each on 16 vCPUs (Intel Xeon)."]}